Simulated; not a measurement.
{"formula": "La2Ir4InGa3", "space_group": "P-4m2", "property": "Bader charges", "method": {"name": "r²SCAN, with Bader's analysis of the density", "program": "our DFT code", "known_error": "In our tests on over 100 crystals, our DFT code's and VASP's mean charges of an element differed by 0.01 e in the median, and by about 0.3 e at most, in perchlorates, where our DFT code's match a calculation with all the electrons."}, "notes": ["Sites are numbered by element in the order of the structure's list, and are given only where an element's atoms differ by 0.05 e or more.", "A Bader charge is not an oxidation state: in a salt it's usually smaller, and in an alloy it also counts how the atoms share the space.", "Our own script averages the atoms' charges, and gives any maximum of the density on a bond between two like atoms of a non-metal or metalloid to those atoms.", "Electrons between the atoms, as in an electride, count as an atom's unless the density has a maximum there.", "The values leave out spin–orbit coupling."], "values": {"mean_charges_e": {"La": 1.67, "Ir": -1.28, "In": 0.53, "Ga": 0.41}, "charges_of_unlike_sites_e": {"Ir1": -1.05, "Ir2": -1.05, "Ir3": -1.5}, "mean_basin_volumes_Å3": {"La": 20.8, "Ir": 24.0, "In": 17.6, "Ga": 13.7}}, "structure": {"cell": {"a": 4.328, "c": 10.492}, "sites": [["La", "2g", 0, 0.5, 0.2331], ["Ir", "1a", 0, 0, 0], ["Ir", "1b", 0.5, 0.5, 0], ["Ir", "2g", 0, 0.5, 0.6436], ["In", "1c", 0.5, 0.5, 0.5], ["Ga", "1d", 0, 0, 0.5], ["Ga", "2g", 0, 0.5, 0.8811]], "relaxed_in": "r²SCAN", "starting_structure": "a calculated one from the Alexandria database"}, "ground_state": {"method": "r²SCAN", "program": "our DFT code", "energy_above_hull_meV_per_atom": 25, "magnetic_order": "none"}, "run_times": {"this_property": ["Our DFT code, r²SCAN single point with Bader charges (10 atoms, 432 k-points): 43 s on 4 vCPUs (AMD EPYC)."]}}